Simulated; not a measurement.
{"material": "amorphous Be₀.₉Si₀.₁O₁.₁ on 4H-SiC", "family": "amorphous insulators on GaN and silicon carbide", "design": {"channel": "4H-SiC", "host": "Be", "guest": "Si", "share": 0.1, "nitrogen": 0}, "what": "one periodic stack of amorphous Be₀.₉Si₀.₁O₁.₁ and 4H-SiC(0001), with two interfaces", "formula": "Be59C120H24O83Si126", "method": "Quenched from the melt with the learned potential PET-MAD, and partly relaxed in r²SCAN with the channel's inner planes held. The barriers use this stack's line-up, HSE06 edges for the channel, and dielectric-dependent PBE0 edges for the vibrating glass. The channel is two mirrored halves, whose backs are capped with hydrogen and face each other across a gap.", "check_against_measurements": {"summary": "Barriers for holes were compared with 18 photoemission values from three groups, mostly of simple oxides on GaN. A change of insulator within one group's values was 0.63 eV off, against 1.03 eV for predicting no change, but among the metal oxides alone it was hardly better than predicting no change. Barriers for electrons failed the same check (1.6 eV off, no better than no change), and oxynitrides, the interface's own dipole and the other properties are unchecked.", "properties": {"barrier for holes": {"bar": "missed, with an error in a change of 0.63 eV, where 0.5 was allowed and predicting no change gives 1.03", "least_change_taken_as_resolved": "0.65 eV"}}, "failed": {"barrier for electrons": "an error in a change of 1.63 eV, against a bar of 0.50 and 1.60 for predicting no change"}}, "known_limit": "Against 12 measured cases on GaN and SiC, ten of this method's conduction edges were within about 0.8 eV, as often high as low. MgO's was about 3 eV too low, and that of an oxide of Al and Ti 1.5 eV too high. So a change in the barrier for electrons between insulators was no better than predicting none.", "caveats": ["By our own rule, a cell is partly crystallised if its cations' strongest Bragg peak is over half a perfect crystal's. Glassy ones have 0.15 to 0.4 of it, and some lie between.", "The hybrid's gaps of these glasses can miss those of real films by about 2 eV either way. Silica's is 9.9 eV against a measured 8.9 (Afanas'ev and Stesmans, 2000), and MgO's barriers on GaN are 2.3 eV for holes and 0.1 for electrons, against a measured 1.2 and 2.8 (Supardan and colleagues, 2019)."], "quench_ps": 15.0, "partly_crystallised": false, "strongest_bragg_peak_of_the_cations": 0.161, "barriers_ev": {"electrons": 1.892, "holes": 3.454}, "r2scan_gap_at_one_k_point_ev": 2.68, "largest_force_left_ev_angstrom": 0.042, "structure_from_learned_potential": {"lattice_angstrom": [[9.228, 5.328, 0.0], [-9.228, 5.328, 0.0], [0.0, 0.0, 44.314]], "sites_fractional": [["Si", 0.996, 0.5005, 0.6199], ["Si", 0.1639, 0.836, 0.6175], ["Si", 0.0055, 0.0117, 0.617], ["Si", 0.1734, 0.3461, 0.6213], ["Si", 0.3316, 0.667, 0.6165], ["Si", 0.336, 0.1675, 0.6194], ["Si", 0.5056, 0.5029, 0.6178], ["Si", 0.6608, 0.8312, 0.6198], ["Si", 0.4951, 0.9974, 0.6164], ["Si", 0.6668, 0.3402, 0.6205], ["Si", 0.8397, 0.6732, 0.6182], ["Si", 0.8342, 0.1725, 0.6197], ["C", 0.1628, 0.6671, 0.6046], ["C", 0.3309, 0.0008, 0.6031], ["C", 0.1734, 0.1772, 0.6049], ["C", 0.3374, 0.5039, 0.6037], ["C", 0.5002, 0.8341, 0.603], ["C", 0.5005, 0.3336, 0.6047], ["C", 0.6717, 0.6726, 0.6045], ["C", 0.8303, 0.0017, 0.606], ["C", 0.6652, 0.1699, 0.606], ["C", 0.8328, 0.5025, 0.6042], ["C", 0.0012, 0.8407, 0.6037], ["C", 0.0016, 0.3366, 0.6054], ["Si", 0.1654, 0.6663, 0.5617], ["Si", 0.3326, 0.0001, 0.5612], ["Si", 0.1687, 0.1695, 0.5621], ["Si", 0.3336, 0.4999, 0.5616], ["Si", 0.5004, 0.8331, 0.5611], ["Si", 0.5, 0.333, 0.562], ["Si", 0.6676, 0.6681, 0.5618], ["Si", 0.8321, 1.0, 0.5622], ["Si", 0.6667, 0.168, 0.5623], ["Si", 0.8329, 0.4999, 0.5619], ["Si", 0.0001, 0.8345, 0.5613], ["Si", 0.0005, 0.334, 0.5624], ["C", 0.1667, 0.5, 0.5475], ["C", 0.3333, 0.8333, 0.5475], ["C", 0.1667, 1.0, 0.5475], ["C", 0.3333, 0.3333, 0.5475], ["C", 0.5, 0.6667, 0.5475], ["C", 0.5, 0.1667, 0.5475], ["C", 0.6667, 0.5, 0.5475], ["C", 0.8333, 0.8333, 0.5475], ["C", 0.6667, 1.0, 0.5475], ["C", 0.8333, 0.3333, 0.5475], ["C", 0.0, 0.6667, 0.5475], ["C", 0.0, 0.1667, 0.5475], ["Si", 0.1667, 0.5, 0.5048], ["Si", 0.3333, 0.8333, 0.5048], ["Si", 0.1667, 1.0, 0.5048], ["Si", 0.3333, 0.3333, 0.5048], ["Si", 0.5, 0.6667, 0.5048], ["Si", 0.5, 0.1667, 0.5048], ["Si", 0.6667, 0.5, 0.5048], ["Si", 0.8333, 0.8333, 0.5048], ["Si", 0.6667, 1.0, 0.5048], ["Si", 0.8333, 0.3333, 0.5048], ["Si", 0.0, 0.6667, 0.5048], ["Si", 0.0, 0.1667, 0.5048], ["C", 0.1667, 0.6667, 0.4905], ["C", 0.3333, 0.0, 0.4905], ["C", 0.1667, 0.1667, 0.4905], ["C", 0.3333, 0.5, 0.4905], ["C", 0.5, 0.8333, 0.4905], ["C", 0.5, 0.3333, 0.4905], ["C", 0.6667, 0.6667, 0.4905], ["C", 0.8333, 0.0, 0.4905], ["C", 0.6667, 0.1667, 0.4905], ["C", 0.8333, 0.5, 0.4905], ["C", 0.0, 0.8333, 0.4905], ["C", 0.0, 0.3333, 0.4905], ["Si", 0.1667, 0.6667, 0.4479], ["Si", 0.3333, 0.0, 0.4479], ["Si", 0.1667, 0.1667, 0.4479], ["Si", 0.3333, 0.5, 0.4479], ["Si", 0.5, 0.8333, 0.4479], ["Si", 0.5, 0.3333, 0.4479], ["Si", 0.6667, 0.6667, 0.4479], ["Si", 0.8333, 0.0, 0.4479], ["Si", 0.6667, 0.1667, 0.4479], ["Si", 0.8333, 0.5, 0.4479], ["Si", 0.0, 0.8333, 0.4479], ["Si", 0.0, 0.3333, 0.4479], ["C", 1.0, 0.5, 0.4339], ["C", 0.1667, 0.8333, 0.4339], ["C", 0.0, 0.0, 0.4339], ["C", 0.1667, 0.3333, 0.4339], ["C", 0.3333, 0.6667, 0.4339], ["C", 0.3333, 0.1667, 0.4339], ["C", 0.5, 0.5, 0.4339], ["C", 0.6667, 0.8333, 0.4339], ["C", 0.5, 1.0, 0.4339], ["C", 0.6667, 0.3333, 0.4339], ["C", 0.8333, 0.6667, 0.4339], ["C", 0.8333, 0.1667, 0.4339], ["Si", 1.0, 0.5, 0.3911], ["Si", 0.1667, 0.8333, 0.3911], ["Si", 0.0, 0.0, 0.3911], ["Si", 0.1667, 0.3333, 0.3911], ["Si", 0.3333, 0.6667, 0.3911], ["Si", 0.3333, 0.1667, 0.3911], ["Si", 0.5, 0.5, 0.3911], ["Si", 0.6667, 0.8333, 0.3911], ["Si", 0.5, 1.0, 0.3911], ["Si", 0.6667, 0.3333, 0.3911], ["Si", 0.8333, 0.6667, 0.3911], ["Si", 0.8333, 0.1667, 0.3911], ["C", 0.1667, 0.6667, 0.3769], ["C", 0.3333, 0.0, 0.3769], ["C", 0.1667, 0.1667, 0.3769], ["C", 0.3333, 0.5, 0.3769], ["C", 0.5, 0.8333, 0.3769], ["C", 0.5, 0.3333, 0.3769], ["C", 0.6667, 0.6667, 0.3769], ["C", 0.8333, 0.0, 0.3769], ["C", 0.6667, 0.1667, 0.3769], ["C", 0.8333, 0.5, 0.3769], ["C", 0.0, 0.8333, 0.3769], ["C", 0.0, 0.3333, 0.3769], ["H", 0.1667, 0.6667, 0.3528], ["H", 0.3333, 0.0, 0.3528], ["H", 0.1667, 0.1667, 0.3528], ["H", 0.3333, 0.5, 0.3528], ["H", 0.5, 0.8333, 0.3528], ["H", 0.5, 0.3333, 0.3528], ["H", 0.6667, 0.6667, 0.3528], ["H", 0.8333, 0.0, 0.3528], ["H", 0.6667, 0.1667, 0.3528], ["H", 0.8333, 0.5, 0.3528], ["H", 0.0, 0.8333, 0.3528], ["H", 0.0, 0.3333, 0.3528], ["Si", 0.002, 0.5018, 0.0002], ["Si", 0.1659, 0.8335, 0.0014], ["Si", 0.9998, 0.0092, 0.0001], ["Si", 0.1657, 0.3347, 0.0017], ["Si", 0.3321, 0.6601, 0.9983], ["Si", 0.3261, 0.1694, 0.0005], ["Si", 0.5075, 0.496, 0.9978], ["Si", 0.6713, 0.8369, 0.9989], ["Si", 0.4883, 0.9977, 0.9983], ["Si", 0.6656, 0.3293, 0.0019], ["Si", 0.8355, 0.6665, 0.9995], ["Si", 0.8298, 0.1656, 0.0024], ["C", 0.1689, 0.667, 0.0144], ["C", 0.3289, 0.0012, 0.0144], ["C", 0.1631, 0.1691, 0.0162], ["C", 0.3385, 0.4994, 0.0133], ["C", 0.4981, 0.8325, 0.0112], ["C", 0.4998, 0.3306, 0.0146], ["C", 0.6685, 0.6679, 0.0128], ["C", 0.832, 0.0006, 0.0154], ["C", 0.6599, 0.1607, 0.0145], ["C", 0.8338, 0.4995, 0.0143], ["C", 0.9996, 0.8369, 0.0131], ["C", 0.998, 0.335, 0.0148], ["Si", 0.1673, 0.6665, 0.0569], ["Si", 0.3328, 0.0004, 0.0569], ["Si", 0.1659, 0.1669, 0.0576], ["Si", 0.3351, 0.5002, 0.0563], ["Si", 0.4995, 0.8331, 0.0557], ["Si", 0.4997, 0.3331, 0.0569], ["Si", 0.6669, 0.6669, 0.0561], ["Si", 0.8333, 0.9998, 0.0573], ["Si", 0.6646, 0.1649, 0.0571], ["Si", 0.8336, 0.5001, 0.0569], ["Si", 0.9998, 0.8343, 0.0565], ["Si", 0.9998, 0.3339, 0.0572], ["C", 0.1667, 0.5, 0.0709], ["C", 0.3333, 0.8333, 0.0709], ["C", 0.1667, 1.0, 0.0709], ["C", 0.3333, 0.3333, 0.0709], ["C", 0.5, 0.6667, 0.0709], ["C", 0.5, 0.1667, 0.0709], ["C", 0.6667, 0.5, 0.0709], ["C", 0.8333, 0.8333, 0.0709], ["C", 0.6667, 1.0, 0.0709], ["C", 0.8333, 0.3333, 0.0709], ["C", 0.0, 0.6667, 0.0709], ["C", 0.0, 0.1667, 0.0709], ["Si", 0.1667, 0.5, 0.1136], ["Si", 0.3333, 0.8333, 0.1136], ["Si", 0.1667, 1.0, 0.1136], ["Si", 0.3333, 0.3333, 0.1136], ["Si", 0.5, 0.6667, 0.1136], ["Si", 0.5, 0.1667, 0.1136], ["Si", 0.6667, 0.5, 0.1136], ["Si", 0.8333, 0.8333, 0.1136], ["Si", 0.6667, 1.0, 0.1136], ["Si", 0.8333, 0.3333, 0.1136], ["Si", 0.0, 0.6667, 0.1136], ["Si", 0.0, 0.1667, 0.1136], ["C", 0.1667, 0.6667, 0.1279], ["C", 0.3333, 0.0, 0.1279], ["C", 0.1667, 0.1667, 0.1279], ["C", 0.3333, 0.5, 0.1279], ["C", 0.5, 0.8333, 0.1279], ["C", 0.5, 0.3333, 0.1279], ["C", 0.6667, 0.6667, 0.1279], ["C", 0.8333, 0.0, 0.1279], ["C", 0.6667, 0.1667, 0.1279], ["C", 0.8333, 0.5, 0.1279], ["C", 0.0, 0.8333, 0.1279], ["C", 0.0, 0.3333, 0.1279], ["Si", 0.1667, 0.6667, 0.1705], ["Si", 0.3333, 0.0, 0.1705], ["Si", 0.1667, 0.1667, 0.1705], ["Si", 0.3333, 0.5, 0.1705], ["Si", 0.5, 0.8333, 0.1705], ["Si", 0.5, 0.3333, 0.1705], ["Si", 0.6667, 0.6667, 0.1705], ["Si", 0.8333, 0.0, 0.1705], ["Si", 0.6667, 0.1667, 0.1705], ["Si", 0.8333, 0.5, 0.1705], ["Si", 0.0, 0.8333, 0.1705], ["Si", 0.0, 0.3333, 0.1705], ["C", 1.0, 0.5, 0.1845], ["C", 0.1667, 0.8333, 0.1845], ["C", 0.0, 0.0, 0.1845], ["C", 0.1667, 0.3333, 0.1845], ["C", 0.3333, 0.6667, 0.1845], ["C", 0.3333, 0.1667, 0.1845], ["C", 0.5, 0.5, 0.1845], ["C", 0.6667, 0.8333, 0.1845], ["C", 0.5, 1.0, 0.1845], ["C", 0.6667, 0.3333, 0.1845], ["C", 0.8333, 0.6667, 0.1845], ["C", 0.8333, 0.1667, 0.1845], ["Si", 1.0, 0.5, 0.2273], ["Si", 0.1667, 0.8333, 0.2273], ["Si", 0.0, 0.0, 0.2273], ["Si", 0.1667, 0.3333, 0.2273], ["Si", 0.3333, 0.6667, 0.2273], ["Si", 0.3333, 0.1667, 0.2273], ["Si", 0.5, 0.5, 0.2273], ["Si", 0.6667, 0.8333, 0.2273], ["Si", 0.5, 1.0, 0.2273], ["Si", 0.6667, 0.3333, 0.2273], ["Si", 0.8333, 0.6667, 0.2273], ["Si", 0.8333, 0.1667, 0.2273], ["C", 0.1667, 0.6667, 0.2415], ["C", 0.3333, 0.0, 0.2415], ["C", 0.1667, 0.1667, 0.2415], ["C", 0.3333, 0.5, 0.2415], ["C", 0.5, 0.8333, 0.2415], ["C", 0.5, 0.3333, 0.2415], ["C", 0.6667, 0.6667, 0.2415], ["C", 0.8333, 0.0, 0.2415], ["C", 0.6667, 0.1667, 0.2415], ["C", 0.8333, 0.5, 0.2415], ["C", 0.0, 0.8333, 0.2415], ["C", 0.0, 0.3333, 0.2415], ["H", 0.1667, 0.6667, 0.2657], ["H", 0.3333, 0.0, 0.2657], ["H", 0.1667, 0.1667, 0.2657], ["H", 0.3333, 0.5, 0.2657], ["H", 0.5, 0.8333, 0.2657], ["H", 0.5, 0.3333, 0.2657], ["H", 0.6667, 0.6667, 0.2657], ["H", 0.8333, 0.0, 0.2657], ["H", 0.6667, 0.1667, 0.2657], ["H", 0.8333, 0.5, 0.2657], ["H", 0.0, 0.8333, 0.2657], ["H", 0.0, 0.3333, 0.2657], ["O", 0.1864, 0.3802, 0.6572], ["Be", 0.887, 0.5986, 0.7268], ["Be", 0.8101, 0.7287, 0.777], ["O", 0.9289, 0.5306, 0.7548], ["Be", 0.6459, 0.9011, 0.7017], ["Be", 0.102, 0.9002, 0.8094], ["O", 0.6203, 0.8086, 0.6579], ["O", 0.3806, 0.4651, 0.7854], ["Be", 0.3061, 0.0959, 0.7779], ["O", 0.7133, 0.824, 0.7199], ["O", 0.7881, 0.9097, 0.8603], ["O", 0.1857, 0.6121, 0.8593], ["O", 0.1996, 0.0011, 0.7524], ["O", 0.2583, 0.0051, 0.9177], ["Be", 0.5808, 0.6318, 0.9011], ["Be", 0.4955, 0.9631, 0.7731], ["Si", 0.1729, 0.0681, 0.8988], ["O", 0.4733, 0.8379, 0.7016], ["Be", 0.3569, 0.1613, 0.6935], ["Be", 0.7855, 0.3773, 0.895], ["O", 0.0238, 0.0444, 0.6528], ["O", 0.9458, 0.4907, 0.8781], ["Be", 0.5395, 0.6313, 0.6723], ["O", 0.7914, 0.0009, 0.9163], ["O", 0.212, 0.7844, 0.7444], ["O", 0.0215, 0.6621, 0.7017], ["Be", 0.8208, 0.6502, 0.9269], ["Be", 0.3949, 0.6753, 0.7161], ["Be", 0.8416, 0.0289, 0.9507], ["O", 0.1026, 0.1713, 0.7634], ["Be", 0.6027, 0.1628, 0.8626], ["O", 0.1631, 0.8194, 0.9634], ["O", 0.712, 0.4751, 0.9164], ["Si", 0.3032, 0.9102, 0.9388], ["O", 0.2644, 0.1331, 0.8678], ["Si", 0.3551, 0.1507, 0.8378], ["Be", 0.8005, 0.1479, 0.8962], ["Be", 0.1554, 0.6786, 0.7182], ["Be", 0.8554, 0.8191, 0.7204], ["Be", 0.1695, 0.1944, 0.9521], ["O", 0.4579, 0.7019, 0.7497], ["O", 0.1093, 0.3438, 0.8079], ["Be", 0.0833, 0.475, 0.7972], ["O", 0.8681, 0.6761, 0.6549], ["Be", 0.6201, 0.4291, 0.8865], ["Be", 0.4331, 0.3584, 0.791], ["O", 0.0226, 0.5173, 0.9628], ["Be", 0.4602, 0.821, 0.6659], ["O", 0.1588, 0.3375, 0.9646], ["O", 0.6835, 0.0673, 0.7047], ["O", 0.6966, 0.2734, 0.7526], ["O", 0.4793, 0.8255, 0.8474], ["O", 0.1756, 0.206, 0.916], ["Be", 0.5377, 0.2287, 0.7439], ["O", 0.6811, 0.3673, 0.6574], ["Be", 0.0278, 0.532, 0.846], ["Be", 0.388, 0.7129, 0.93], ["O", 0.1997, 0.1486, 0.705], ["O", 0.1471, 0.4524, 0.9132], ["O", 0.6486, 0.3166, 0.8723], ["O", 0.0039, 0.9571, 0.891], ["O", 0.8095, 0.6232, 0.8005], ["O", 0.8176, 0.1597, 0.9654], ["Be", 0.8695, 0.7117, 0.8296], ["Be", 0.2779, 0.5248, 0.6771], ["O", 0.678, 0.0786, 0.8702], ["Be", 0.278, 0.4508, 0.8118], ["Be", 0.0962, 0.2912, 0.9033], ["Be", 0.3593, 0.5865, 0.7715], ["O", 0.4658, 0.0292, 0.7451], ["O", 0.6751, 0.3212, 0.9645], ["O", 0.9739, 0.4986, 0.6567], ["O", 0.9082, 0.3487, 0.7077], ["Be", 0.7612, 0.2513, 0.9479], ["Be", 0.9438, 0.6342, 0.885], ["O", 0.425, 0.5769, 0.6961], ["O", 0.092, 0.7719, 0.7912], ["O", 0.7492, 0.734, 0.9104], ["O", 0.7599, 0.513, 0.7034], ["Si", 0.8449, 0.188, 0.6927], ["O", 0.3766, 0.8842, 0.7966], ["Be", 0.7395, 0.1785, 0.7692], ["Be", 0.6213, 0.7676, 0.7494], ["Be", 0.9281, 0.5817, 0.7891], ["O", 0.3138, 0.6309, 0.9613], ["Be", 0.0293, 0.5017, 0.6901], ["O", 0.7894, 0.2645, 0.9153], ["O", 0.3452, 0.1409, 0.6559], ["Be", 0.8607, 0.3713, 0.7434], ["O", 0.5426, 0.4863, 0.9623], ["Be", 0.015, 0.7717, 0.6765], ["O", 0.4372, 0.2421, 0.7716], ["Be", 0.4348, 0.9215, 0.8289], ["O", 0.8356, 0.1822, 0.6564], ["O", 0.4602, 0.0791, 0.8421], ["O", 0.5307, 0.5001, 0.8796], ["O", 0.9991, 0.047, 0.9637], ["O", 0.4615, 0.9625, 0.6528], ["Be", 0.109, 0.5296, 0.889], ["O", 0.7047, 0.8651, 0.9627], ["O", 0.9057, 0.7564, 0.747], ["Si", 0.0424, 0.0576, 0.6882], ["O", 0.3433, 0.9966, 0.6997], ["O", 0.9655, 0.8799, 0.8235], ["Be", 0.17, 0.1234, 0.7399], ["Si", 0.0086, 0.2082, 0.7853], ["Be", 0.3015, 0.9511, 0.7336], ["O", 0.9802, 0.8869, 0.6972], ["O", 0.4998, 0.2662, 0.7108], ["O", 0.244, 0.0538, 0.8107], ["Be", 0.0119, 0.6625, 0.9493], ["O", 0.1623, 0.8489, 0.6548], ["Be", 0.7476, 0.9544, 0.7882], ["O", 0.9093, 0.2625, 0.7682], ["O", 0.9754, 0.5039, 0.8139], ["O", 0.944, 0.1176, 0.7029], ["Be", 0.6384, 0.9251, 0.8607], ["O", 0.1952, 0.5719, 0.7044], ["O", 0.3355, 0.672, 0.6533], ["Be", 0.1578, 0.4781, 0.9485], ["O", 0.3566, 0.5255, 0.8414], ["O", 0.5305, 0.5113, 0.6534], ["Be", 0.3472, 0.6621, 0.8505], ["O", 0.9647, 0.1955, 0.8841], ["O", 0.8931, 0.0649, 0.8057], ["Be", 0.4417, 0.4542, 0.8508], ["Be", 0.2348, 0.7535, 0.7813], ["O", 0.2969, 0.1744, 0.9653], ["O", 0.7174, 0.8048, 0.7786], ["O", 0.5194, 0.7205, 0.9148], ["Be", 0.8233, 0.519, 0.6696], ["O", 0.3186, 0.7974, 0.9183], ["O", 0.6552, 0.0218, 0.7812], ["Be", 0.5005, 0.9997, 0.7108], ["Be", 0.6822, 0.8317, 0.9264], ["Be", 0.8921, 0.9649, 0.8319], ["O", 0.8665, 0.6843, 0.8635], ["Be", 0.3224, 0.9767, 0.6652], ["Be", 0.6227, 0.3791, 0.692], ["O", 0.8591, 0.6578, 0.9631], ["O", 0.4493, 0.9913, 0.9613], ["Be", 0.8528, 0.807, 0.8811], ["O", 0.4269, 0.3228, 0.8283], ["Be", 0.9022, 0.0295, 0.8886], ["Be", 0.0836, 0.8203, 0.7569], ["O", 0.9814, 0.6876, 0.9167], ["O", 0.23, 0.5979, 0.7858], ["Be", 0.6301, 0.424, 0.9473]]}, "structure_after_r2scan": {"lattice_angstrom": [[9.228, 5.328, 0.0], [-9.228, 5.328, 0.0], [0.0, 0.0, 44.314]], "sites_fractional": [["Si", 0.9954, 0.4981, 0.6194], ["Si", 0.1634, 0.8337, 0.6172], ["Si", 0.0052, 0.0091, 0.617], ["Si", 0.1725, 0.343, 0.6209], ["Si", 0.3306, 0.6642, 0.6163], ["Si", 0.3356, 0.1651, 0.6193], ["Si", 0.5049, 0.5005, 0.6176], ["Si", 0.6613, 0.8298, 0.6198], ["Si", 0.4951, 0.9955, 0.6164], ["Si", 0.6662, 0.3375, 0.62], ["Si", 0.8391, 0.6708, 0.618], ["Si", 0.8345, 0.1704, 0.6193], ["C", 0.1626, 0.6652, 0.6045], ["C", 0.3311, 0.999, 0.6031], ["C", 0.1727, 0.1745, 0.6049], ["C", 0.337, 0.5017, 0.6036], ["C", 0.5, 0.8322, 0.6032], ["C", 0.4998, 0.3315, 0.6046], ["C", 0.6712, 0.6708, 0.6046], ["C", 0.8306, 0.0001, 0.6061], ["C", 0.6653, 0.1677, 0.606], ["C", 0.8323, 0.5006, 0.604], ["C", 0.0007, 0.8388, 0.6037], ["C", 0.0011, 0.3347, 0.6052], ["Si", 0.1653, 0.6659, 0.5617], ["Si", 0.3326, 0.9999, 0.5612], ["Si", 0.1688, 0.1691, 0.5621], ["Si", 0.3336, 0.4995, 0.5616], ["Si", 0.5004, 0.8328, 0.5611], ["Si", 0.4997, 0.3325, 0.5619], ["Si", 0.6678, 0.668, 0.5618], ["Si", 0.832, 0.9994, 0.5622], ["Si", 0.6665, 0.1675, 0.5623], ["Si", 0.8328, 0.4996, 0.5618], ["Si", 0.0, 0.8342, 0.5613], ["Si", 0.0005, 0.3337, 0.5623], ["C", 0.1667, 0.5, 0.5475], ["C", 0.3333, 0.8333, 0.5475], ["C", 0.1667, 1.0, 0.5475], ["C", 0.3333, 0.3333, 0.5475], ["C", 0.5, 0.6667, 0.5475], ["C", 0.5, 0.1667, 0.5475], ["C", 0.6667, 0.5, 0.5475], ["C", 0.8333, 0.8333, 0.5475], ["C", 0.6667, 1.0, 0.5475], ["C", 0.8333, 0.3333, 0.5475], ["C", 0.0, 0.6667, 0.5475], ["C", 0.0, 0.1667, 0.5475], ["Si", 0.1667, 0.5, 0.5048], ["Si", 0.3333, 0.8333, 0.5048], ["Si", 0.1667, 1.0, 0.5048], ["Si", 0.3333, 0.3333, 0.5048], ["Si", 0.5, 0.6667, 0.5048], ["Si", 0.5, 0.1667, 0.5048], ["Si", 0.6667, 0.5, 0.5048], ["Si", 0.8333, 0.8333, 0.5048], ["Si", 0.6667, 1.0, 0.5048], ["Si", 0.8333, 0.3333, 0.5048], ["Si", 0.0, 0.6667, 0.5048], ["Si", 0.0, 0.1667, 0.5048], ["C", 0.1667, 0.6667, 0.4905], ["C", 0.3333, 0.0, 0.4905], ["C", 0.1667, 0.1667, 0.4905], ["C", 0.3333, 0.5, 0.4905], ["C", 0.5, 0.8333, 0.4905], ["C", 0.5, 0.3333, 0.4905], ["C", 0.6667, 0.6667, 0.4905], ["C", 0.8333, 0.0, 0.4905], ["C", 0.6667, 0.1667, 0.4905], ["C", 0.8333, 0.5, 0.4905], ["C", 0.0, 0.8333, 0.4905], ["C", 0.0, 0.3333, 0.4905], ["Si", 0.1667, 0.6667, 0.4479], ["Si", 0.3333, 0.0, 0.4479], ["Si", 0.1667, 0.1667, 0.4479], ["Si", 0.3333, 0.5, 0.4479], ["Si", 0.5, 0.8333, 0.4479], ["Si", 0.5, 0.3333, 0.4479], ["Si", 0.6667, 0.6667, 0.4479], ["Si", 0.8333, 0.0, 0.4479], ["Si", 0.6667, 0.1667, 0.4479], ["Si", 0.8333, 0.5, 0.4479], ["Si", 0.0, 0.8333, 0.4479], ["Si", 0.0, 0.3333, 0.4479], ["C", 1.0, 0.5, 0.4339], ["C", 0.1667, 0.8333, 0.4339], ["C", 0.0, 0.0, 0.4339], ["C", 0.1667, 0.3333, 0.4339], ["C", 0.3333, 0.6667, 0.4339], ["C", 0.3333, 0.1667, 0.4339], ["C", 0.5, 0.5, 0.4339], ["C", 0.6667, 0.8333, 0.4339], ["C", 0.5, 1.0, 0.4339], ["C", 0.6667, 0.3333, 0.4339], ["C", 0.8333, 0.6667, 0.4339], ["C", 0.8333, 0.1667, 0.4339], ["Si", 1.0, 0.5, 0.3911], ["Si", 0.1667, 0.8333, 0.3911], ["Si", 0.0, 0.0, 0.3911], ["Si", 0.1667, 0.3333, 0.3911], ["Si", 0.3333, 0.6667, 0.3911], ["Si", 0.3333, 0.1667, 0.3911], ["Si", 0.5, 0.5, 0.3911], ["Si", 0.6667, 0.8333, 0.3911], ["Si", 0.5, 1.0, 0.3911], ["Si", 0.6667, 0.3333, 0.3911], ["Si", 0.8333, 0.6667, 0.3911], ["Si", 0.8333, 0.1667, 0.3911], ["C", 0.1667, 0.6667, 0.3769], ["C", 0.3333, 0.0, 0.3769], ["C", 0.1667, 0.1667, 0.3769], ["C", 0.3333, 0.5, 0.3769], ["C", 0.5, 0.8333, 0.3769], ["C", 0.5, 0.3333, 0.3769], ["C", 0.6667, 0.6667, 0.3769], ["C", 0.8333, 0.0, 0.3769], ["C", 0.6667, 0.1667, 0.3769], ["C", 0.8333, 0.5, 0.3769], ["C", 0.0, 0.8333, 0.3769], ["C", 0.0, 0.3333, 0.3769], ["H", 0.1667, 0.6667, 0.3528], ["H", 0.3333, 0.0, 0.3528], ["H", 0.1667, 0.1667, 0.3528], ["H", 0.3333, 0.5, 0.3528], ["H", 0.5, 0.8333, 0.3528], ["H", 0.5, 0.3333, 0.3528], ["H", 0.6667, 0.6667, 0.3528], ["H", 0.8333, 0.0, 0.3528], ["H", 0.6667, 0.1667, 0.3528], ["H", 0.8333, 0.5, 0.3528], ["H", 0.0, 0.8333, 0.3528], ["H", 0.0, 0.3333, 0.3528], ["Si", 0.002, 0.4998, 0.0001], ["Si", 0.1661, 0.8315, 0.0013], ["Si", 0.9998, 0.0065, 0.0], ["Si", 0.1655, 0.3325, 0.0015], ["Si", 0.3321, 0.6582, 0.9982], ["Si", 0.3263, 0.1673, 0.0003], ["Si", 0.5077, 0.4942, 0.9976], ["Si", 0.6711, 0.8345, 0.9989], ["Si", 0.4888, 0.9959, 0.9984], ["Si", 0.6658, 0.3272, 0.0018], ["Si", 0.8353, 0.6643, 0.9993], ["Si", 0.8297, 0.1632, 0.0023], ["C", 0.1688, 0.6654, 0.0143], ["C", 0.3291, 0.9996, 0.0143], ["C", 0.1634, 0.1672, 0.016], ["C", 0.3382, 0.4975, 0.0131], ["C", 0.4983, 0.8309, 0.0111], ["C", 0.4998, 0.3288, 0.0144], ["C", 0.6683, 0.6661, 0.0127], ["C", 0.832, 0.9986, 0.0153], ["C", 0.6602, 0.1592, 0.0144], ["C", 0.8337, 0.4976, 0.0142], ["C", 0.9997, 0.8348, 0.0129], ["C", 0.998, 0.3328, 0.0146], ["Si", 0.1674, 0.6663, 0.0568], ["Si", 0.3327, 0.0001, 0.0568], ["Si", 0.1659, 0.1667, 0.0575], ["Si", 0.3351, 0.4997, 0.0562], ["Si", 0.4995, 0.8327, 0.0557], ["Si", 0.4996, 0.3326, 0.0567], ["Si", 0.6669, 0.6664, 0.056], ["Si", 0.8333, 0.9996, 0.0572], ["Si", 0.6645, 0.1645, 0.057], ["Si", 0.8335, 0.4997, 0.0568], ["Si", 0.9998, 0.834, 0.0564], ["Si", 0.9996, 0.3334, 0.0571], ["C", 0.1667, 0.5, 0.0709], ["C", 0.3333, 0.8333, 0.0709], ["C", 0.1667, 1.0, 0.0709], ["C", 0.3333, 0.3333, 0.0709], ["C", 0.5, 0.6667, 0.0709], ["C", 0.5, 0.1667, 0.0709], ["C", 0.6667, 0.5, 0.0709], ["C", 0.8333, 0.8333, 0.0709], ["C", 0.6667, 1.0, 0.0709], ["C", 0.8333, 0.3333, 0.0709], ["C", 0.0, 0.6667, 0.0709], ["C", 0.0, 0.1667, 0.0709], ["Si", 0.1667, 0.5, 0.1136], ["Si", 0.3333, 0.8333, 0.1136], ["Si", 0.1667, 1.0, 0.1136], ["Si", 0.3333, 0.3333, 0.1136], ["Si", 0.5, 0.6667, 0.1136], ["Si", 0.5, 0.1667, 0.1136], ["Si", 0.6667, 0.5, 0.1136], ["Si", 0.8333, 0.8333, 0.1136], ["Si", 0.6667, 1.0, 0.1136], ["Si", 0.8333, 0.3333, 0.1136], ["Si", 0.0, 0.6667, 0.1136], ["Si", 0.0, 0.1667, 0.1136], ["C", 0.1667, 0.6667, 0.1279], ["C", 0.3333, 0.0, 0.1279], ["C", 0.1667, 0.1667, 0.1279], ["C", 0.3333, 0.5, 0.1279], ["C", 0.5, 0.8333, 0.1279], ["C", 0.5, 0.3333, 0.1279], ["C", 0.6667, 0.6667, 0.1279], ["C", 0.8333, 0.0, 0.1279], ["C", 0.6667, 0.1667, 0.1279], ["C", 0.8333, 0.5, 0.1279], ["C", 0.0, 0.8333, 0.1279], ["C", 0.0, 0.3333, 0.1279], ["Si", 0.1667, 0.6667, 0.1705], ["Si", 0.3333, 0.0, 0.1705], ["Si", 0.1667, 0.1667, 0.1705], ["Si", 0.3333, 0.5, 0.1705], ["Si", 0.5, 0.8333, 0.1705], ["Si", 0.5, 0.3333, 0.1705], ["Si", 0.6667, 0.6667, 0.1705], ["Si", 0.8333, 0.0, 0.1705], ["Si", 0.6667, 0.1667, 0.1705], ["Si", 0.8333, 0.5, 0.1705], ["Si", 0.0, 0.8333, 0.1705], ["Si", 0.0, 0.3333, 0.1705], ["C", 1.0, 0.5, 0.1845], ["C", 0.1667, 0.8333, 0.1845], ["C", 0.0, 0.0, 0.1845], ["C", 0.1667, 0.3333, 0.1845], ["C", 0.3333, 0.6667, 0.1845], ["C", 0.3333, 0.1667, 0.1845], ["C", 0.5, 0.5, 0.1845], ["C", 0.6667, 0.8333, 0.1845], ["C", 0.5, 1.0, 0.1845], ["C", 0.6667, 0.3333, 0.1845], ["C", 0.8333, 0.6667, 0.1845], ["C", 0.8333, 0.1667, 0.1845], ["Si", 1.0, 0.5, 0.2273], ["Si", 0.1667, 0.8333, 0.2273], ["Si", 0.0, 0.0, 0.2273], ["Si", 0.1667, 0.3333, 0.2273], ["Si", 0.3333, 0.6667, 0.2273], ["Si", 0.3333, 0.1667, 0.2273], ["Si", 0.5, 0.5, 0.2273], ["Si", 0.6667, 0.8333, 0.2273], ["Si", 0.5, 1.0, 0.2273], ["Si", 0.6667, 0.3333, 0.2273], ["Si", 0.8333, 0.6667, 0.2273], ["Si", 0.8333, 0.1667, 0.2273], ["C", 0.1667, 0.6667, 0.2415], ["C", 0.3333, 0.0, 0.2415], ["C", 0.1667, 0.1667, 0.2415], ["C", 0.3333, 0.5, 0.2415], ["C", 0.5, 0.8333, 0.2415], ["C", 0.5, 0.3333, 0.2415], ["C", 0.6667, 0.6667, 0.2415], ["C", 0.8333, 0.0, 0.2415], ["C", 0.6667, 0.1667, 0.2415], ["C", 0.8333, 0.5, 0.2415], ["C", 0.0, 0.8333, 0.2415], ["C", 0.0, 0.3333, 0.2415], ["H", 0.1667, 0.6667, 0.2657], ["H", 0.3333, 0.0, 0.2657], ["H", 0.1667, 0.1667, 0.2657], ["H", 0.3333, 0.5, 0.2657], ["H", 0.5, 0.8333, 0.2657], ["H", 0.5, 0.3333, 0.2657], ["H", 0.6667, 0.6667, 0.2657], ["H", 0.8333, 0.0, 0.2657], ["H", 0.6667, 0.1667, 0.2657], ["H", 0.8333, 0.5, 0.2657], ["H", 0.0, 0.8333, 0.2657], ["H", 0.0, 0.3333, 0.2657], ["O", 0.1856, 0.3745, 0.6569], ["Be", 0.8873, 0.5921, 0.7262], ["Be", 0.8092, 0.7184, 0.7766], ["O", 0.9275, 0.522, 0.7542], ["Be", 0.6452, 0.8893, 0.6987], ["Be", 0.1025, 0.8908, 0.8092], ["O", 0.6214, 0.8072, 0.6585], ["O", 0.3797, 0.4553, 0.7849], ["Be", 0.3069, 0.0857, 0.7778], ["O", 0.7113, 0.8154, 0.7192], ["O", 0.7874, 0.9001, 0.8602], ["O", 0.1841, 0.6028, 0.8589], ["O", 0.2, 0.9917, 0.7522], ["O", 0.2609, 0.0014, 0.9176], ["Be", 0.58, 0.6236, 0.9016], ["Be", 0.4958, 0.9521, 0.7721], ["Si", 0.1737, 0.0624, 0.8988], ["O", 0.4708, 0.8299, 0.7013], ["Be", 0.3571, 0.1555, 0.6932], ["Be", 0.7832, 0.3682, 0.8949], ["O", 0.0243, 0.0399, 0.6529], ["O", 0.9432, 0.4817, 0.8778], ["Be", 0.5387, 0.6262, 0.6723], ["O", 0.7923, 0.9941, 0.9162], ["O", 0.2126, 0.7752, 0.744], ["O", 0.0213, 0.6583, 0.7015], ["Be", 0.822, 0.6449, 0.9272], ["Be", 0.3974, 0.6698, 0.716], ["Be", 0.8415, 0.024, 0.951], ["O", 0.1026, 0.1605, 0.7638], ["Be", 0.6011, 0.1538, 0.8626], ["O", 0.164, 0.8166, 0.9631], ["O", 0.7116, 0.4685, 0.9163], ["Si", 0.3052, 0.9069, 0.939], ["O", 0.2643, 0.1255, 0.8676], ["Si", 0.3552, 0.1423, 0.8377], ["Be", 0.7993, 0.1396, 0.8962], ["Be", 0.1532, 0.6692, 0.7178], ["Be", 0.8549, 0.8129, 0.7203], ["Be", 0.1693, 0.1904, 0.9521], ["O", 0.4573, 0.6943, 0.7496], ["O", 0.1098, 0.3335, 0.8081], ["Be", 0.0832, 0.4641, 0.7971], ["O", 0.8685, 0.672, 0.6548], ["Be", 0.6171, 0.4195, 0.8868], ["Be", 0.4336, 0.3496, 0.7907], ["O", 0.0233, 0.5142, 0.9626], ["Be", 0.4561, 0.8158, 0.6657], ["O", 0.1584, 0.3335, 0.9643], ["O", 0.6814, 0.0578, 0.7034], ["O", 0.6967, 0.2633, 0.7522], ["O", 0.4787, 0.8169, 0.8471], ["O", 0.1751, 0.2, 0.9157], ["Be", 0.5376, 0.2195, 0.7435], ["O", 0.6805, 0.3627, 0.6571], ["Be", 0.0257, 0.5215, 0.8456], ["Be", 0.3895, 0.7094, 0.9302], ["O", 0.1998, 0.1429, 0.7052], ["O", 0.1449, 0.4452, 0.913], ["O", 0.6459, 0.3075, 0.8723], ["O", 0.0049, 0.9505, 0.8907], ["O", 0.8088, 0.6129, 0.8002], ["O", 0.8162, 0.1543, 0.9651], ["Be", 0.8679, 0.7016, 0.8292], ["Be", 0.2757, 0.5178, 0.6769], ["O", 0.6765, 0.0693, 0.8702], ["Be", 0.2786, 0.4397, 0.8116], ["Be", 0.0953, 0.2843, 0.9031], ["Be", 0.3587, 0.5773, 0.7712], ["O", 0.4653, 0.0201, 0.7446], ["O", 0.6751, 0.3171, 0.9642], ["O", 0.9717, 0.4936, 0.6563], ["O", 0.905, 0.3407, 0.7072], ["Be", 0.7589, 0.2446, 0.9479], ["Be", 0.9411, 0.6248, 0.8849], ["O", 0.4231, 0.5698, 0.6959], ["O", 0.0931, 0.7636, 0.7909], ["O", 0.7492, 0.7269, 0.9104], ["O", 0.7592, 0.5071, 0.7031], ["Si", 0.843, 0.1803, 0.6922], ["O", 0.3779, 0.8749, 0.796], ["Be", 0.7411, 0.1688, 0.7684], ["Be", 0.6212, 0.7604, 0.7488], ["Be", 0.9246, 0.5684, 0.7887], ["O", 0.314, 0.6275, 0.9611], ["Be", 0.0272, 0.492, 0.6892], ["O", 0.7867, 0.2555, 0.9151], ["O", 0.3448, 0.1369, 0.6559], ["Be", 0.8586, 0.3638, 0.7425], ["O", 0.5439, 0.4843, 0.962], ["Be", 0.0156, 0.7675, 0.6762], ["O", 0.4363, 0.2327, 0.7712], ["Be", 0.4359, 0.9139, 0.8283], ["O", 0.8375, 0.1781, 0.656], ["O", 0.4611, 0.0716, 0.8415], ["O", 0.5291, 0.4921, 0.8798], ["O", 0.9991, 0.0434, 0.9634], ["O", 0.4601, 0.9581, 0.6527], ["Be", 0.1067, 0.5212, 0.8887], ["O", 0.705, 0.8604, 0.9626], ["O", 0.9059, 0.7494, 0.7469], ["Si", 0.0426, 0.0526, 0.6882], ["O", 0.342, 0.9899, 0.6994], ["O", 0.9647, 0.8696, 0.823], ["Be", 0.1708, 0.1148, 0.74], ["Si", 0.0083, 0.1979, 0.7855], ["Be", 0.3014, 0.942, 0.733], ["O", 0.9798, 0.8821, 0.6973], ["O", 0.5011, 0.2588, 0.7105], ["O", 0.244, 0.0449, 0.8106], ["Be", 0.0131, 0.6579, 0.9493], ["O", 0.1619, 0.8456, 0.6547], ["Be", 0.7474, 0.9439, 0.7878], ["O", 0.9104, 0.253, 0.7682], ["O", 0.9742, 0.4924, 0.8135], ["O", 0.9438, 0.1123, 0.7028], ["Be", 0.6369, 0.9152, 0.861], ["O", 0.1898, 0.561, 0.7037], ["O", 0.3347, 0.6668, 0.6532], ["Be", 0.1572, 0.4731, 0.9485], ["O", 0.3574, 0.5175, 0.8409], ["O", 0.5311, 0.5084, 0.6532], ["Be", 0.3467, 0.6533, 0.8502], ["O", 0.964, 0.1882, 0.8837], ["O", 0.8914, 0.0542, 0.8057], ["Be", 0.441, 0.4452, 0.8508], ["Be", 0.2344, 0.7437, 0.781], ["O", 0.2973, 0.1715, 0.965], ["O", 0.7164, 0.794, 0.778], ["O", 0.5198, 0.7148, 0.9146], ["Be", 0.8223, 0.5145, 0.6692], ["O", 0.3215, 0.795, 0.9182], ["O", 0.6562, 0.0108, 0.7795], ["Be", 0.5015, 0.9921, 0.7103], ["Be", 0.6829, 0.8249, 0.9267], ["Be", 0.8922, 0.9552, 0.8319], ["O", 0.8654, 0.6762, 0.8632], ["Be", 0.3214, 0.9723, 0.6649], ["Be", 0.6233, 0.3724, 0.6915], ["O", 0.8601, 0.6542, 0.9629], ["O", 0.4509, 0.9896, 0.9612], ["Be", 0.8522, 0.7993, 0.8809], ["O", 0.4271, 0.3146, 0.8281], ["Be", 0.9032, 0.0231, 0.8888], ["Be", 0.0836, 0.8109, 0.7567], ["O", 0.9818, 0.6807, 0.9163], ["O", 0.2283, 0.5874, 0.7854], ["Be", 0.6306, 0.4202, 0.9475]]}, "definitions": "The barrier for holes is the channel's valence edge less the insulator's, and that for electrons is the insulator's conduction edge less the channel's. By our own rule, the glass's valence edge passes over one filled level for every 20 anions, which in oxides usually puts it 0.2 to 0.7 eV under the highest, and with nitrogen can put it further. Its conduction edge passes over up to as many empty levels that are spread over fewer than ten atoms.", "run_times": ["r²SCAN and HSE06 on the channel's crystal (8 atoms): 8 s on 16 vCPUs (Intel Xeon).", "melt, quench and vibrations of the glass with PET-MAD, 6 runs (145 atoms): 2,583 to 5,007 s each on 4 vCPUs (AMD EPYC).", "r²SCAN relaxation of the glass in the DFT code, 6 runs (145 atoms): 66 to 202 s each on 16 vCPUs (AMD EPYC).", "levels of the glass in the DFT code, once with HSE06 and twice with dielectric-dependent PBE0, 6 runs (145 atoms): 202 to 421 s each on 16 vCPUs (AMD EPYC, Intel Xeon).", "melt and quench of the insulator on the channel with PET-MAD, 10 runs (316 atoms): 1,033 to 3,113 s each on 16 vCPUs (AMD EPYC, Intel Xeon).", "r²SCAN relaxation of the stack in the DFT code, 10 runs (412 atoms): 125 to 394 s each on 16 vCPUs (AMD EPYC, Intel Xeon)."]}